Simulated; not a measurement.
{"formula": "Cu2CdGeTe2Se2", "space_group": "C2", "property": "surface energy and band edges", "of": {"face": "(1 0 0)", "termination": "half a plane of Cu, with TeSe at 1.30 Å beneath it as cut"}, "method": {"name": "r²SCAN+rVV10 on a slab, with HSE06 for the band edges that are marked so", "program": "dft", "known_error": "In our tests on ten faces, ionisation energies were on average 0.4 eV off in HSE06 and 0.8 in r²SCAN, and up to 1.1 and 1.7 too low (MgO), and seven faces' affinities 0.3 and 0.4 eV off on average, and up to 0.9 and 1.2; the surface energy is untested."}, "notes": ["The cut leaves half of one plane on each side, and a face that ends in a whole plane can have very different values.", "The cut breaks 5.7 Cu–Se (2.40 Å) and 5.7 Cu–Te (2.56 Å) bonds per nm², for the two new faces together.", "The slab is bare and stoichiometric. A learned potential (PET-OMat) chose its cut and starting positions, from which r²SCAN+rVV10 relaxed it, with its middle held. A reconstruction may have been missed.", "The remaining notes are on the crystal's structure and ground state.", "The ground state's two gaps alone don't show whether spin–orbit coupling has inverted the bands.", "r²SCAN+rVV10 puts Cu's and Ag's filled d levels too high, so such a compound's gap is typically 0.6 to 1.1 eV too narrow, and can close."], "caution": "Some of these results are doubtful; see the notes after them.", "values": {"surface_energy_J_per_m2": 0.43, "ionisation_energy_eV": 4.68, "electron_affinity_eV": 4.49, "ionisation_energy_hse06_eV": 5.02, "electron_affinity_hse06_eV": 4.24, "gap_at_face_eV": 0.18, "tensile_surface_stress_averaged_over_directions_N_per_m": 0.2, "outer_atoms_move_out_from_slab_middle_A": {"Cu": -1.19}}, "structure": {"cell": {"a": 12.835, "b": 5.953, "c": 5.943, "beta": 116.65}, "sites": [["Cu", "4c", 0.2498, 0, 0.2764], ["Cd", "2a", 0, 0.4912, 0], ["Ge", "2b", 0, 0.0285, 0.5], ["Te", "4c", 0.1401, 0.7749, 0.8708], ["Se", "4c", 0.1336, 0.2421, 0.3976]], "relaxed_in": "r²SCAN+rVV10", "starting_structure": "a calculated one from the Open Quantum Materials Database", "slab": {"atoms": 32, "thickness_A": 22.9, "surface_cell": {"a": 5.95, "b": 5.94, "gamma": 90.0}}}, "ground_state": {"method": "r²SCAN+rVV10", "program": "dft", "energy_above_hull_meV_per_atom": 21, "magnetic_order": "none"}, "notes_on_the_results": {"notes": ["Relaxing moves Cu atoms by up to 1.2 Å, so the values are of a face that has rearranged, and may no longer end as it was cut.", "The values leave out spin–orbit coupling, which takes the crystal's gap from 0.18 to 0.11 eV, and can move both band edges. If it inverts the bands, the real face may have states that cross the gap."]}, "run_times": {"this_property": ["The learned potential PET-OMat, first guess at the structure, which DFT may not use (8 atoms): 9 s on 4 vCPUs (AMD EPYC).", "The learned potential PET-OMat, screening and relaxations of candidate slabs, 3 runs (at most 128 atoms): from 45 s (1 face) to 4.8 min (15 faces) on 16 vCPUs, summing to 6.5 min.", "r²SCAN+rVV10 relaxation in a fixed cell, 10 runs (cell with vacuum): from 29 s (24 atoms, 16 k-points, 4 steps) to 3.2 min (40 atoms, 36 k-points, 5 steps) on 16 vCPUs (AMD EPYC), summing to 15 min.", "r²SCAN+rVV10 single point, 17 runs: from 14 s (24 atoms, 9 k-points, cell with vacuum) to 2.8 min (40 atoms, 64 k-points, cell with vacuum) on 16 vCPUs (AMD EPYC), summing to 20 min.", "r²SCAN+rVV10 single point, 3 runs: from 32 s (8 atoms, 128 k-points) to 37 s (8 atoms, 150 k-points) on 4 vCPUs (AMD EPYC), summing to 1.7 min.", "r²SCAN+rVV10 single point with band energies, 2 runs (cell with vacuum): 66 s (32 atoms, 25 k-points, bands at 28 k-points) and 3.7 min (64 atoms, 15 k-points, bands at 18 k-points) on 16 vCPUs (AMD EPYC).", "r²SCAN+rVV10 single point with band energies, 2 runs (8 atoms, bands at 1 k-point): 12 s (75 k-points) and 15 s (5×5×5 k-mesh) on 4 vCPUs (AMD EPYC).", "HSE06 single point with band energies, 2 runs (8 atoms, 75 k-points): 38 s (bands at 1 k-point) and 41 s (bands at 5 k-points) on 16 vCPUs (AMD EPYC).", "HSE06 single point (8 atoms, 75 k-points): 91 s on 16 vCPUs (Intel Xeon).", "HSE06 single point, 4 runs (cell with vacuum): from 67 s (24 atoms, 9 k-points) to 6.7 min (48 atoms, 6 k-points) on 16 vCPUs (AMD EPYC), summing to 11 min.", "Together these used 16 vCPU-hours.", "These runs were for 4 cuts of its faces together."]}}